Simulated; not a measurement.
{"fragment": "CH3NCH2", "formula": "C2H5N", "face": "TiN(100)", "about": "Part of a network of reactions for the thermal atomic layer deposition of TiN on itself. The slab was cut from the crystal at rev-vdW-DF2's lattice (a = 4.230 Å), and is 6.4 Å thick, with its lowest 50% of atoms held and N and Ti outermost. In rev-vdW-DF2 it had the lowest surface energy of 6 endings with the film's own formula, of 6 low-index faces that aren't polar, each in its smallest cell. In rev-vdW-DF2's tests of this slab with Cl, CO and an adatom, a finer k-mesh than the energies' moved an energy of adsorption by up to 0.03 eV (1.4%), a wider cell (where the site was the same) by 0.010 eV (0.5%), and more held layers by 0.12 eV (6.2%), where the percentages are of those energies' mean size. Its low work function can bring the program's warning of density in the vacuum, but 7.5 Å more vacuum moved the energies of NH₃, NH₂ and Br by under 0.001 eV (0.1% of their binding). Vibrations are taken on a rigid slab, so by the reduced mass the stretch of a bond to one of its N, other than H's, can be a quarter or more too low.", "method": "Plane-wave PAW DFT. rev-vdW-DF2 made the structures and vibrations, from starts that learned potentials proposed, and r²SCAN+rVV10, optB88-vdW and RPBE are single points on those structures. optB88-vdW is close kin to rev-vdW-DF2, so their agreement shows little, and RPBE has no dispersion, so it binds large fragments too weakly. A star marks what is adsorbed. Each fragment is alone in its cell on a clean face, where a film that grows is crowded and rough. Energies are electronic, with no zero-point energy unless they say so. The slab is Ti48N48, with its lowest 48 atoms held, in a cell of 1.07 nm² by 22.5 Å, with a dipole correction. Its k-mesh is 2×2 shifted for structures and 3×3 for energies, which are extrapolated from a Gaussian smearing of 0.2 eV. Each energy had a search for lower electronic states. rev-vdW-DF2's also tested for a magnet, and the other methods have spin only where it found one. Free molecules and solids were relaxed in rev-vdW-DF2 too, in cells and meshes of their own, and each method has one cutoff for them and the slab. Atoms count as bonded within 1.22 times the sum of their covalent radii plus 0.1 Å, and hollows of different stacking aren't told apart. Wavenumbers are with the slab held still, so by the reduced mass the stretch of a bond to one of its atoms is too low, by up to about half where that atom is much the lighter.", "search": "The learned potential PET-MAD relaxed 112 starts, which were made by docking it at random sites. It then tried 64 changes to the lowest. Another learned potential relaxed 144 more starts. DFT relaxed 4 of the proposed structures.", "known_errors": ["Against 9 binding energies of H, O and small molecules on Ru, Rh and Ir, derived from measurements, the mean absolute error was 0.33 eV (29% of the mean size) in rev-vdW-DF2, 0.49 (43%) in r²SCAN+rVV10, 0.33 (29%) in optB88-vdW and 0.29 (25%) in RPBE. In rev-vdW-DF2, all of them were too strong. RPBE's error is mostly that of NH₃ and two alkanes, which it binds too weakly or not at all. In rev-vdW-DF2, 7 differences between them of over 0.2 eV (0.61 on average) were 25% off, and 100% had the right sign. So rev-vdW-DF2 missed our pass mark (0.2 eV and 25%, with differences under 50% off and 85% right in sign). Trends between faces are barely tested. No measured case had a halogen, a precursor or a large ligand, or was on Mo or a compound.", "A random 75 early fragments were searched again, about three times as hard and from another seed. In rev-vdW-DF2 that found a state over 0.1 eV lower (3% of a mean formation energy) in 6 of them, by at most 0.8 eV. The larger ones among them had had about 50 to 65 starts on PET-MAD, where later ones have 112."], "adsorption_energy_eV": {"reaction": "CH3NCH2(g) → CH3NCH2*", "rev-vdW-DF2": -1.04, "r²SCAN+rVV10": -1.16, "optB88-vdW": -1.13, "RPBE": -0.27, "range": "0.89 eV, 99% of their mean size (0.12 eV without RPBE)", "signs": "agree"}, "formation_energy_eV": {"reaction": "2 CH4(g) + NH3(g) → CH3NCH2* + 3 H2(g)", "rev-vdW-DF2": 2.06, "r²SCAN+rVV10": 2.33, "optB88-vdW": 1.92, "RPBE": 3.04, "range": "1.12 eV, 48% of their mean size (0.41 eV without RPBE)", "signs": "agree"}, "desorption": {"about": "Whole, by detailed balance with an ideal gas, assuming that every collision sticks with no barrier, on 15 sites a nm². It may react sooner. The adsorbate's atoms vibrate harmonically on a rigid slab, with imaginary modes and those under 50 cm⁻¹ raised to that, which understates the entropy of what is loosely bound.", "°C": [200, 300, 400], "rev-vdW-DF2_zero_point_change_on_adsorbing_eV": 0.04, "free_energy_of_adsorption_at_10_Pa_eV": {"rev-vdW-DF2": [0.21, 0.46, 0.71], "r²SCAN+rVV10": [0.09, 0.34, 0.59], "optB88-vdW": [0.13, 0.37, 0.62]}, "log10_rate_constant_per_s": {"rev-vdW-DF2": [6.4, 8.1, 9.3], "r²SCAN+rVV10": [5.1, 7.0, 8.4], "optB88-vdW": [5.4, 7.3, 8.6], "range": [1.3, 1.1, 0.9]}, "unbound_at_this_structure_or_too_weakly_bound_for_a_rate_in": ["RPBE"]}, "in_rev-vdW-DF2": {"bonded": "N to 1 Ti", "bonds_to_the_slab_Å": {"N4–Ti(s)": [2.23]}, "own_bonds_Å": {"C1–H2": 1.09, "C1–H3": 1.1, "C1–N4": 1.29, "N4–C5": 1.46, "C5–H6": 1.1, "C5–H7": 1.1, "C5–H8": 1.1}, "bader_charge_e": -0.14, "bader_charges_e": {"C1": 0.61, "H2": 0.02, "H3": 0.03, "N4": -1.16, "C5": 0.31, "H6": 0.02, "H7": 0.03, "H8": -0.0}, "work_function_eV": {"clean": 3.17, "with_it": 2.72}, "d_band_centre_of_the_bonded_atoms_when_clean_eV": 0.79, "largest_move_of_a_slab_atom_Å": 0.12, "wavenumbers_cm-1": "62 77 81 188 197 235 320 519 586 888 934 1073 1095 1200 1365 1399 1411 1454 1569 2905 2971 2972 2981 3079", "poses_and_their_eV_above_it_on_the_structures_mesh": [["N to 1 Ti", 0.0], ["C to 1 Ti; N to 1 Ti", 0.25]], "structure_Å": "C1 0.00 0.00 2.94; H2 -0.83 0.53 2.48; H3 0.05 -0.04 4.04; N4 0.89 -0.56 2.20; C5 1.97 -1.26 2.87; H6 1.97 -2.32 2.55; H7 2.93 -0.82 2.56; H8 1.89 -1.21 3.97; Ti(s) 0.87 -0.54 -0.03"}, "run_times": ["a search for a fragment's poses with the learned potential PET-MAD (104 atoms): 426 s on 16 vCPUs (AMD EPYC).", "relaxations with a learned potential, and not DFT (104 atoms): 26 s on one shared H100.", "rev-vdW-DF2 relaxation of a slab, 5 runs (96 to 104 atoms): 72 to 300 s each on 16 vCPUs (AMD EPYC, Intel Xeon).", "rev-vdW-DF2 single point on a slab, with a search for lower electronic states, 3 runs (96 to 104 atoms): 50 to 513 s each on 16 vCPUs (AMD EPYC, Intel Xeon).", "r²SCAN+rVV10 single point on a slab, with a search for lower electronic states, 2 runs (96 to 104 atoms): 131 to 140 s each on 16 vCPUs (AMD EPYC).", "optB88-vdW single point on a slab, with a search for lower electronic states, 2 runs (96 to 104 atoms): 64 to 105 s each on 16 vCPUs (AMD EPYC, Intel Xeon).", "RPBE single point on a slab, with a search for lower electronic states, 2 runs (96 to 104 atoms): 47 to 82 s each on 16 vCPUs (Intel Xeon).", "rev-vdW-DF2 force constants of an adsorbate by finite differences in the DFT code, 2 runs (104 atoms): 289 to 342 s each on 16 vCPUs (AMD EPYC)."]}